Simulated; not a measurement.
{"material": "amorphous SiO₂/largely crystalline HfO₂ with an oxide layer of 50% Ta and 50% Tl", "family": "dipole layers between amorphous silica and largely crystalline hafnia", "design": {"dopant": "Tl", "codopant": "Ta", "share": 50}, "added_cations_1e14_per_cm2": {"Ta": 3.63, "Tl": 3.63}, "method": "Learned potentials made this structure. NEP89 quenched the two films, and PET-MAD relaxed them, and then, with every mass set to 25 u, melted the middle of the stack at 5000 K, held it at 3200 K for 4.5 ps, cooled it to 1400 K in 9 ps and then to 100 K, and relaxed it. r²SCAN at 500 eV (PAW, Γ point, dipole correction) then relaxed it for up to 12 steps, towards 0.12 eV/Å. Atoms tagged 0 stayed where the potentials put them, and those tagged 2 moved as one body. The undoped stacks' and crystalline oxides' values were calculated beforehand in the DFT code, with the same PAW files. A threshold shift is the vacuum step of a blank, which is the same stack with a layer of HfO₂, less this stack's.", "check_against_measurements": "This method missed its check: for six elements, differences between mean shifts were 0.32 V off, where 0.25 was allowed and predicting no change gives 0.44. That supports a large change's direction, and not its size. The other quantities are unchecked. No measured shift was compared for Tl.", "limits": "There is no silicon channel, gate metal or fixed charge, and the layer was put at the interface by hand. The potentials have no explicit long-range electrostatics. PET-MAD's energies favour large dipoles more than r²SCAN's do, so it probably exaggerates differences between layers. The slab's free faces can set its gap. The melt's height is fixed by an assumed volume for each oxide, which the added thickness mostly repeats.", "note": "This is one small glass. Its step scatters from glass to glass by 0.6 to 1.2 V, depending on the layer, so only the mean of many is a prediction. A state's shares are as the DFT code divides it among the atoms, and another division would give other shares.", "zero_of_the_shifts": "The blank only adds HfO₂ to HfO₂, which should shift nothing, yet its vacuum step lies 0.26 ± 0.05 V from that of the stack with no layer, for an unknown cause. So the zero of these shifts is unsure by about that much, and those from the blank were mostly more negative than the measured ones.", "threshold_shift_of_all_cells_V": {"mean": -0.627, "standard_error": 0.073, "cells": 128, "mean_from_the_stack_with_no_layer": -0.362}, "r2SCAN": {"vacuum_step_hafnia_less_silica_eV": -1.014, "slab_gap_eV": 3.102, "highest_filled_state_shares": {"Si": 0.03, "O": 0.6, "Hf": 0.0, "Tl": 0.36, "Ta": 0.01}, "lowest_empty_state_shares": {"Si": 0.0, "O": 0.43, "Hf": 0.54, "Tl": 0.0, "Ta": 0.03}, "threshold_shift_V": -0.146, "largest_force_left_eV_per_angstrom": 0.855, "dopants": {"Ta": {"effective_coordination_number": 4.74, "oxygen_bond_angstrom": 1.927, "share_of_its_oxygens_on_Si": 0.21, "share_of_its_oxygens_on_Hf": 0.68}, "Tl": {"effective_coordination_number": 4.76, "oxygen_bond_angstrom": 2.702, "share_of_its_oxygens_on_Si": 0.72, "share_of_its_oxygens_on_Hf": 0.22}}, "Si_O_Si_bridges": 44, "oxygens_on_one_Si": 8, "O_O_bonds": 0}, "structure_from_the_learned_potentials": {"cell_angstrom": [10.5, 10.5, 30.0], "elements": "Si Si O O Si O Si O Si Si O O O O O O Si O O Si O O Si O O O O O Si O O O O Si O O Si Si O O Si O Si Si O O Si Si O O O O O O Si O O O O O O O Si O O Si O Si Si O O Si O O O O O O Hf O Hf O O O Hf O O O O O O O Hf O O Hf O O O Hf O Hf Hf Hf Hf O Hf O Hf Hf O Hf O O O O O Hf O O Hf Hf O O Hf Hf O O O O O O O O O Hf Hf O O O Hf O Hf Hf Tl O O Tl Tl Ta O O O O Ta O O O Ta O O O Ta Tl", "tags": "01010000111000011101111001001111111001100001110001010110001110011110111022211112211121111122122211112122122121122121211221212111121112221121111211111111111111111111", "positions_angstrom": [[4.026, 0.804, 6.259], [8.914, 4.41, 10.512], [7.85, 9.579, 5.412], [8.124, 5.731, 9.992], [6.425, 9.243, 6.17], [7.815, 1.216, 8.626], [9.622, 6.257, 6.088], [5.628, 2.714, 8.906], [5.12, 7.799, 11.16], [2.726, 2.476, 10.775], [1.727, 5.563, 11.905], [0.784, 2.546, 5.568], [5.471, 4.987, 5.619], [0.204, 5.222, 5.387], [9.85, 6.064, 7.706], [6.134, 7.54, 9.92], [6.915, 2.061, 9.671], [1.893, 9.929, 9.666], [6.724, 6.075, 7.68], [6.716, 6.162, 9.302], [10.191, 4.234, 9.548], [3.615, 3.778, 10.36], [0.784, 4.326, 12.398], [9.876, 7.841, 5.741], [8.093, 5.905, 5.578], [4.814, 9.395, 11.358], [2.8, 4.302, 5.507], [1.184, 4.244, 7.58], [7.269, 7.114, 13.244], [6.266, 1.06, 10.741], [1.504, 6.252, 9.411], [2.109, 1.986, 9.383], [7.817, 1.267, 14.637], [4.709, 4.002, 9.186], [5.676, 5.071, 9.857], [3.598, 0.368, 7.792], [8.024, 10.09, 8.536], [2.212, 6.668, 10.833], [5.746, 7.245, 12.579], [4.524, 2.376, 6.102], [1.084, 0.961, 5.871], [5.212, 10.276, 5.786], [9.383, 9.387, 5.982], [8.674, 9.026, 11.384], [9.707, 4.506, 11.947], [3.714, 1.352, 11.39], [1.238, 4.073, 5.968], [2.177, 0.593, 8.581], [4.113, 4.438, 7.76], [5.494, 0.82, 13.165], [6.049, 7.687, 5.772], [3.837, 6.83, 10.815], [2.629, 0.649, 5.39], [7.938, 9.406, 9.971], [6.217, 1.441, 14.467], [6.734, 9.429, 7.772], [9.28, 9.691, 7.588], [1.032, 0.646, 7.458], [7.885, 3.15, 10.419], [1.586, 3.013, 11.788], [1.855, 8.073, 11.506], [10.432, 10.447, 5.289], [4.257, 4.004, 6.202], [8.377, 10.086, 12.5], [7.3, 5.517, 13.814], [1.173, 9.492, 11.082], [10.176, 8.993, 10.774], [0.467, 5.274, 8.6], [5.075, 0.486, 11.65], [8.264, 7.532, 12.019], [1.282, 10.465, 12.326], [6.55, 6.152, 6.085], [5.358, 9.838, 23.899], [7.824, 8.419, 22.556], [2.809, 9.962, 24.012], [9.547, 9.844, 15.927], [10.441, 2.13, 15.547], [0.047, 1.233, 21.96], [2.129, 3.114, 18.284], [10.332, 9.99, 24.055], [9.66, 1.415, 23.702], [4.098, 9.757, 19.115], [0.08, 8.285, 21.984], [5.771, 3.084, 19.991], [9.427, 4.753, 23.569], [1.26, 6.57, 20.23], [8.368, 2.237, 20.264], [6.616, 6.627, 20.248], [0.909, 1.232, 18.251], [0.126, 4.815, 21.971], [2.92, 6.619, 23.94], [7.848, 4.567, 22.385], [5.027, 1.233, 19.946], [0.424, 3.078, 23.849], [8.293, 6.445, 24.03], [6.58, 10.023, 22.329], [5.902, 1.175, 18.143], [9.207, 7.73, 17.991], [5.208, 5.136, 21.867], [4.004, 6.433, 17.039], [5.388, 1.363, 22.093], [5.488, 8.353, 19.759], [4.063, 8.301, 23.45], [1.753, 3.074, 22.323], [7.928, 6.237, 18.651], [2.576, 8.328, 22.036], [1.465, 10.025, 22.406], [6.366, 8.783, 18.001], [4.115, 1.115, 23.703], [9.92, 1.143, 19.839], [3.231, 0.17, 16.929], [9.485, 8.094, 23.607], [0.233, 6.505, 23.911], [5.283, 8.283, 21.808], [2.654, 4.866, 22.095], [1.047, 3.157, 20.219], [5.641, 1.805, 24.711], [5.041, 5.004, 19.796], [5.649, 0.397, 15.605], [8.511, 3.025, 24.411], [6.789, 6.393, 22.512], [7.414, 2.888, 18.607], [7.899, 0.935, 22.981], [9.244, 6.597, 20.193], [4.183, 5.002, 23.604], [0.043, 4.976, 19.888], [6.347, 4.863, 18.293], [9.292, 9.826, 19.959], [0.916, 4.256, 13.981], [3.339, 3.079, 23.773], [4.3, 6.875, 19.034], [3.541, 4.503, 18.599], [1.287, 8.768, 18.131], [5.412, 6.831, 23.886], [2.593, 1.21, 22.181], [1.547, 6.529, 22.342], [0.956, 4.924, 15.884], [6.327, 10.165, 20.387], [5.871, 4.358, 24.391], [8.779, 4.457, 18.92], [8.993, 7.846, 15.959], [2.281, 3.371, 16.347], [10.443, 8.238, 19.665], [6.7, 2.872, 23.471], [9.676, 1.427, 12.607], [7.57, 7.984, 14.554], [3.203, 1.653, 19.316], [1.881, 8.785, 14.304], [4.259, 4.771, 13.247], [9.061, 1.152, 16.085], [0.723, 4.655, 17.963], [1.389, 10.048, 20.336], [10.327, 6.588, 15.4], [8.794, 1.408, 17.96], [2.191, 10.332, 18.545], [4.353, 8.291, 16.467], [7.821, 6.083, 16.516], [5.935, 3.043, 14.6], [5.058, 9.986, 17.113], [2.415, 6.187, 16.006], [7.761, 3.287, 16.504], [5.191, 5.37, 15.844], [6.891, 4.68, 15.522], [2.328, 1.681, 14.615]]}, "structure_after_r2SCAN": {"cell_angstrom": [10.5, 10.5, 30.0], "elements": "Si Si O O Si O Si O Si Si O O O O O O Si O O Si O O Si O O O O O Si O O O O Si O O Si Si O O Si O Si Si O O Si Si O O O O O O Si O O O O O O O Si O O Si O Si Si O O Si O O O O O O Hf O Hf O O O Hf O O O O O O O Hf O O Hf O O O Hf O Hf Hf Hf Hf O Hf O Hf Hf O Hf O O O O O Hf O O Hf Hf O O Hf Hf O O O O O O O O O Hf Hf O O O Hf O Hf Hf Tl O O Tl Tl Ta O O O O Ta O O O Ta O O O Ta Tl", "tags": "01010000111000011101111001001111111001100001110001010110001110011110111022211112211121111122122211112122122121122121211221212111121112221121111211111111111111111111", "positions_angstrom": [[4.026, 0.804, 6.259], [8.91, 4.431, 10.504], [7.85, 9.579, 5.412], [8.098, 5.721, 9.96], [6.425, 9.243, 6.17], [7.815, 1.216, 8.626], [9.622, 6.257, 6.088], [5.628, 2.714, 8.906], [5.031, 7.862, 11.001], [2.635, 2.489, 10.816], [1.657, 5.665, 11.923], [0.784, 2.546, 5.568], [5.471, 4.987, 5.619], [0.204, 5.222, 5.387], [9.85, 6.064, 7.706], [6.115, 7.563, 9.83], [6.913, 2.069, 9.673], [1.916, 9.788, 9.487], [6.724, 6.075, 7.68], [6.685, 6.152, 9.29], [10.198, 4.24, 9.559], [3.518, 3.761, 10.278], [0.738, 4.426, 12.455], [9.876, 7.841, 5.741], [8.093, 5.905, 5.578], [4.734, 9.459, 11.113], [2.8, 4.302, 5.507], [1.184, 4.244, 7.58], [7.098, 7.115, 13.106], [6.269, 1.136, 10.816], [1.452, 6.291, 9.412], [1.992, 1.913, 9.468], [7.45, 1.105, 14.754], [4.686, 3.989, 9.186], [5.633, 5.075, 9.875], [3.598, 0.368, 7.792], [8.024, 10.09, 8.536], [2.147, 6.749, 10.822], [5.601, 7.327, 12.44], [4.524, 2.376, 6.102], [1.084, 0.961, 5.871], [5.212, 10.276, 5.786], [9.383, 9.387, 5.982], [8.788, 8.894, 11.331], [9.673, 4.587, 11.952], [3.688, 1.424, 11.426], [1.238, 4.073, 5.968], [2.177, 0.593, 8.581], [4.113, 4.438, 7.76], [5.397, 0.548, 13.152], [6.049, 7.687, 5.772], [3.762, 6.881, 10.653], [2.629, 0.649, 5.39], [7.972, 9.54, 10.05], [5.881, 1.38, 14.443], [6.734, 9.429, 7.772], [9.28, 9.691, 7.588], [1.032, 0.646, 7.458], [7.89, 3.165, 10.396], [1.54, 3.105, 11.843], [1.884, 8.173, 11.523], [10.432, 10.447, 5.289], [4.257, 4.004, 6.202], [8.929, 9.789, 12.632], [7.091, 5.526, 13.642], [1.113, 9.462, 10.869], [10.207, 8.69, 10.553], [0.467, 5.274, 8.6], [5.008, 0.493, 11.595], [8.133, 7.475, 11.897], [1.061, 10.677, 11.88], [6.55, 6.152, 6.085], [4.467, 9.846, 23.883], [6.933, 8.427, 22.54], [1.918, 9.97, 23.996], [9.18, 9.662, 16.017], [10.141, 1.834, 15.329], [-0.834, 1.204, 21.961], [1.332, 3.041, 18.444], [9.441, 9.997, 24.039], [8.769, 1.423, 23.686], [3.361, 9.738, 18.987], [-0.806, 8.289, 21.97], [5.079, 3.15, 19.724], [8.536, 4.76, 23.553], [0.38, 6.55, 20.227], [7.615, 2.195, 20.166], [5.781, 6.647, 20.29], [0.185, 1.165, 18.141], [-0.775, 4.805, 21.924], [2.029, 6.627, 23.924], [6.957, 4.575, 22.369], [4.318, 1.279, 19.884], [-0.467, 3.086, 23.832], [7.402, 6.453, 24.014], [5.689, 10.031, 22.313], [5.279, 1.082, 18.136], [8.455, 7.775, 17.973], [4.346, 5.099, 21.847], [3.989, 6.685, 16.902], [4.497, 1.371, 22.077], [4.573, 8.292, 19.776], [3.172, 8.309, 23.434], [0.862, 3.082, 22.307], [7.06, 6.384, 18.588], [1.685, 8.336, 22.02], [0.574, 10.033, 22.39], [5.504, 8.434, 17.987], [3.224, 1.123, 23.687], [9.213, 1.149, 19.81], [2.57, 0.153, 16.861], [8.594, 8.102, 23.591], [-0.658, 6.512, 23.895], [4.375, 8.298, 21.804], [1.763, 4.874, 22.079], [0.024, 3.024, 20.198], [4.75, 1.813, 24.694], [4.172, 5.032, 19.771], [5.078, 0.578, 15.622], [7.62, 3.032, 24.395], [5.898, 6.401, 22.496], [6.755, 2.803, 18.478], [7.008, 0.943, 22.965], [8.392, 6.628, 20.133], [3.292, 5.01, 23.588], [-0.848, 4.972, 19.826], [5.286, 5.314, 18.055], [8.534, 9.846, 19.93], [0.842, 4.372, 14.051], [2.448, 3.087, 23.757], [3.418, 6.851, 18.95], [2.516, 4.236, 19.395], [0.532, 8.72, 18.112], [4.521, 6.839, 23.87], [1.702, 1.218, 22.165], [0.656, 6.537, 22.325], [0.783, 4.996, 15.996], [5.465, 10.132, 20.366], [4.98, 4.366, 24.374], [7.832, 4.548, 18.864], [8.578, 7.685, 15.953], [1.825, 3.305, 16.575], [9.651, 8.236, 19.647], [5.81, 2.88, 23.455], [9.457, 1.526, 12.548], [7.364, 7.998, 14.41], [2.442, 1.524, 19.34], [0.66, 9.207, 13.935], [4.208, 4.847, 12.838], [8.777, 0.96, 16.09], [0.003, 4.623, 17.954], [0.617, 10.063, 20.294], [9.973, 6.478, 15.521], [8.208, 1.441, 17.859], [1.46, 10.256, 18.497], [3.947, 8.476, 16.017], [7.219, 6.106, 16.424], [5.676, 2.992, 14.333], [4.366, 10.016, 17.01], [2.277, 6.136, 16.313], [7.056, 3.396, 16.513], [4.765, 5.43, 15.461], [6.434, 4.685, 15.292], [2.134, 1.819, 14.668]]}, "run_times": ["melt and quench of 2 cells with the learned potential PET-MAD, 64 runs (164 atoms): 2,117 to 5,622 s each on 4 vCPUs (AMD EPYC, Intel Xeon).", "r²SCAN relaxation, 128 runs (164 atoms): 115 to 777 s each on 16 vCPUs (AMD EPYC, Intel Xeon).", "HSE06 single point, 4 runs (164 atoms): 643 to 810 s each on 16 vCPUs (AMD EPYC)."]}